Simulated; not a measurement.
{"formula": "Ni3Cu", "space_group": "Pm-3m", "property": "dilute substitutional solute", "of": {"solute": "Mn"}, "method": {"name": "r²SCAN supercell, relaxed in a fixed cell and corrected for its strain", "program": "dft", "known_error": "In pure non-magnetic metals, plain r²SCAN missed 22 measured heats of solution by 0.13 eV on average and up to 0.5, 32 changes of volume by 0.6 Å³ and up to 3.8, with transition metals' the worst, and 18 bindings with a vacancy by 0.07 eV and up to 0.2, and all three heats at saturation were 0.3 to 0.7 eV too high; no compound was checked; no magnet was checked in this functional."}, "notes": ["One atom of Mn took the place of one of Cu or Ni in a ferromagnetic supercell of 64 atoms that repeats every 9.9 Å, and the atoms were relaxed in the fixed cell. Each of two unlike sites was calculated.", "No site between the atoms was calculated. Each relaxation kept its starting symmetry, so a lower form with less would have been missed. Zero-point motion and the entropy of vibrations are left out.", "The remaining notes are on the crystal's structure and ground state.", "r²SCAN can give a metal moments that are too large, or that the real one lacks, and can choose the wrong order."], "caution": "The crystal's structure or ground state is in some doubt; see the notes after the results.", "values": {"replaces": "Cu", "heat_of_solution_from_its_element_eV": -0.92, "chemical_potential_of_the_replaced_atom_for_that_heat_from_its_element_eV": 0.0, "heat_of_solution_at_saturation_eV": -0.11, "change_of_volume_Å3_per_solute_atom": 1.8, "solute_moment_μB": 3.5}, "structure": {"cell": {"a": 3.497}, "sites": [["Ni", "3c", 0, 0.5, 0.5], ["Cu", "1a", 0, 0, 0]], "relaxed_in": "r²SCAN", "starting_structure": "an ordered model of a disordered alloy, made by putting other elements into a structure from the Materials Project or the Crystallography Open Database and relaxing it with the learned potential PET-OMat"}, "ground_state": {"method": "r²SCAN", "program": "dft", "energy_above_hull_meV_per_atom": 54, "magnetic_order": "ferromagnetic"}, "notes_on_the_results": {"notes": ["Its heat of solution on Cu is −0.92 eV, counted from antiferromagnetic δ-Mn (space group Im-3m, lower in r²SCAN than its usual form), so dissolving it gives off heat. That is for the growth of the host that favours the solute most, with a chemical potential, counted from the element at 0 K, of 0.00 eV for Cu, in equilibrium with elemental Ni. It would be −0.43 eV on Ni, in the growth that favours each. At saturation the heat on Cu is −0.11 eV, with chemical potentials, counted from the elements at 0 K, of −0.81 eV for Mn and 0.00 eV for Cu, in equilibrium with solid MnNi₃ from the Materials Project. With little or no cost even then, it may dissolve far beyond the dilute limit, or form a compound that isn't listed. The host lies 54 meV per atom above its competing phases, which set the chemical potentials. Its own atoms' are on average that much higher, and one element's may be several times that, which would shift the heats.", "Relaxing moves the nearest atoms: 12 Ni by 0.01 Å outwards on average. By the cell's stress and the host's bulk modulus, each atom of Mn would swell the crystal by 1.8 Å³, or 17% of a mean atom's volume. The Mn has a moment of 3.46 μB, along the host's. It changes the crystal's net moment by +3.88 μB.", "The remaining notes are on the crystal's structure and ground state.", "Another structure of this formula, one from Alexandria in space group R-3m, lies 28 meV per atom below the crystal."]}, "run_times": {"this_property": ["Choice of a supercell: 2 s on 16 vCPUs (Intel Xeon).", "r²SCAN single point, 3 runs (4 atoms, 3,456 k-points, spin-polarised): 11 to 12 s each on 4 vCPUs, summing to 35 s.", "r²SCAN single point, 6 runs (64 atoms, spin-polarised): from 32 s (3×3×3 k-mesh) to 4.8 min (6×6×6 k-mesh) on 16 vCPUs (AMD EPYC), summing to 9.4 min.", "r²SCAN relaxation in a fixed cell, 4 runs (64 atoms, 3×3×3 k-mesh, spin-polarised): from 35 s (2 steps) to 72 s (4 steps) on 16 vCPUs (AMD EPYC), summing to 4.0 min.", "Together these used 3.6 vCPU-hours.", "Its runs, timed or not, include those on the perfect crystal, but not any shared ones behind its elements' energies and its competing phases."]}}